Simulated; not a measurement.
{"formula": "La2Ru5Si4", "space_group": "Fmmm", "property": "Bader charges", "method": {"name": "r²SCAN, with Bader's analysis of the density", "program": "our DFT code", "known_error": "In our tests on over 100 crystals, our DFT code's and VASP's mean charges of an element differed by 0.01 e in the median, and by about 0.3 e at most, in perchlorates, where our DFT code's match a calculation with all the electrons."}, "notes": ["Sites are numbered by element in the order of the structure's list, and are given only where an element's atoms differ by 0.05 e or more.", "A Bader charge is not an oxidation state: in a salt it's usually smaller, and in an alloy it also counts how the atoms share the space.", "Our own script averages the atoms' charges, and gives any maximum of the density on a bond between two like atoms of a non-metal or metalloid to those atoms.", "Electrons between the atoms, as in an electride, count as an atom's unless the density has a maximum there."], "structure": {"cell": {"a": 5.921, "b": 10.304, "c": 12.679}, "sites": [["La", "8i", 0, 0, 0.3693], ["Ru", "4a", 0, 0, 0], ["Ru", "8e", 0.25, 0.25, 0], ["Ru", "8f", 0.25, 0.25, 0.25], ["Si", "16m", 0, 0.1566, 0.1307]], "relaxed_in": "r²SCAN", "starting_structure": "a calculated one from the Alexandria database"}, "values": {"mean_charges_e": {"La": 1.59, "Ru": -1.1, "Si": 0.58}, "charges_of_unlike_sites_e": {"Ru1": -1.37, "Ru2": -0.75, "Ru3": -1.32}, "mean_basin_volumes_Å3": {"La": 21.2, "Ru": 20.0, "Si": 12.7}}, "ground_state": {"method": "r²SCAN", "program": "our DFT code", "energy_above_hull_meV_per_atom": 36, "magnetic_order": "none"}, "run_times": {"this_property": ["Our DFT code, r²SCAN single point with Bader charges (11 atoms, 480 k-points): 61 s on 4 vCPUs (AMD EPYC)."]}}